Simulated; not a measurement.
{"formula": "Ru2Si3", "space_group": "Pbcn", "property": "point defect", "of": {"defect": "N on Si's site", "site": ["Si", "8d", 0.1328, 0.3972, 0.3964]}, "method": {"name": "r²SCAN supercell at one k-point, searched from several starting structures in PBEsol, corrected for its size, and set against HSE06's band edges, with the energies of the states that are stable or nearly so from a larger supercell of 160 atoms", "program": "VASP 6.6.1, with our DFT code for the band edges and the permittivity, and pydefect 0.10.1 for the correction", "known_error": "Twenty donors' levels were 0.15 eV from measured ones on average, but the seven deeper than 0.1 eV were 0.4 off and the worst 1.4; formation energies were 0.5 eV off for Schottky and Frenkel pairs, nearly all in halides, and a like calculation of neutral oxygen vacancies was 0.8 eV off; those tests had no larger supercell."}, "notes": ["N₂ is taken as no richer than at 1000 K and 1 bar, and all else is at 0 K.", "Only the nearest neighbours are listed, so longer bonds may be left out. An element's sites are numbered in the order in which the structure lists them.", "The remaining notes are on the crystal's structure and ground state.", "In an intermetallic compound, boride, carbide or silicide of a transition metal, the gap in r²SCAN can be too wide as well as too narrow."], "caution": "Some of these results are doubtful; see the notes after them.", "structure": {"cell": {"a": 11.084, "b": 8.946, "c": 5.536}, "sites": [["Ru", "4c", 0, 0.0399, 0.25], ["Ru", "4c", 0, 0.5761, 0.25], ["Ru", "8d", 0.2456, 0.1877, 0.2372], ["Si", "8d", 0.0739, 0.2062, 0.9428], ["Si", "8d", 0.1328, 0.3972, 0.3964], ["Si", "8d", 0.1792, 0.0631, 0.5869]], "relaxed_in": "r²SCAN", "starting_structure": "a calculated one from the Materials Project"}, "values": {"host_band_gap_eV": 1.09, "stable_charges": [1, -1, -3], "further_charges_may_be_stable": true, "transition_levels": [{"charges": "+1/-1", "above_valence_band_eV": 0.51, "below_conduction_band_eV": 0.59}, {"charges": "-1/-3", "above_valence_band_eV": 0.66, "below_conduction_band_eV": 0.44}], "formation_energy_with_fermi_level_at_valence_band_top_eV": {"+1": 4.53, "-1": 5.54, "-3": 6.86}, "formation_energy_with_fermi_level_in_mid_gap_eV": 5.0, "growth_for_these_energies": {"favours_the_defect": "most", "chemical_potentials_from_elements_at_0_K_eV": {"N": -1.89, "Si": -0.48}, "in_equilibrium_with": ["solid RuSi from the Materials Project", "solid Si₃N₄ from the Materials Project"]}}, "ground_state": {"method": "r²SCAN", "program": "our DFT code", "energy_above_hull_meV_per_atom": 0, "magnetic_order": "none"}, "notes_on_the_results": {"notes": ["Charges from +1 to −3 were calculated, in a supercell of 80 atoms whose images lie 10.5 Å apart. There, at one mean-value k-point, away from Γ, VASP relaxed 104 defect structures with PBEsol, and then, with r²SCAN, the best at each charge that the defect held. A relaxation stops, often at its first step in the second functional, once it is predicted to gain under 4 meV more in the first or 8 meV in the second, and that gain is counted. One that runs out of steps may have up to 50 meV left. The size correction (after Kumagai and Oba) uses a static permittivity of 45 to 81 by axis. Each of three sites of Si had its own search through the charges. The numbers here are for the site Si2, on which the defect costs least in PBEsol at a charge of +1.", "Aligned by the mean electrostatic potential, HSE06's valence-band top lies 0.25 eV below r²SCAN's, and its conduction-band bottom 0.15 eV above r²SCAN's, whose gap is 0.69 eV with the supercell's settings. Unless it is said below, a deep level stays put while those edges move, so its depth changes by that edge's shift.", "With r²SCAN, VASP also relaxed the states that are stable or nearly so in a larger supercell, of 160 atoms whose images lie 14.2 Å apart, and corrected them likewise. That changed their energies by −0.01 eV at +1, −0.02 eV at −1 and +0.02 eV at −3. The results include those changes, while the structures and any other state's energy are the first cell's. Counting from the valence-band top, the first cell alone gave (+1/−1) unsettled at 0.51 eV; (−1/−3) unsettled at 0.64 eV.", "The level (+1/−1) is where those two charges cross, but the charge 0 may be stable between them, since not every starting structure settled in the search for a distortion that traps its hole. The charge of +1 may not be stable at all, since the state at a charge of 0 may lie lower. The level (−1/−3) is where those two charges cross, but the charge −2 may be stable between them, since its hole might trap itself in so polar a crystal, and no distortion that would trap it was calculated. The charge of −1 may not be stable at all, since the state at a charge of −2 may lie lower.", "At a charge of +1, it has 4 Ru at 2.09 to 2.32 Å and 1 Si at 2.90 Å, where Si had 4 Ru at 2.32 to 2.46 Å and 2 Si at 2.72 to 2.77 Å (of which 1 Si is now 2.97 Å away), and lies 0.3 Å off the site. At a charge of −1, it has 1 Si at 1.79 Å and 3 Ru at 2.12 to 2.48 Å, where Si had 4 Ru at 2.32 to 2.46 Å and 2 Si at 2.72 to 2.77 Å (of which 1 Ru is now 2.91 Å away and 2 Si are now 3.34 to 3.54 Å away), and lies 0.9 Å off the site. At a charge of −3, it has 2 Si at 1.79 to 1.85 Å and 2 Ru at 2.11 Å, where Si had 4 Ru at 2.32 to 2.46 Å and 2 Si at 2.72 to 2.77 Å (of which 3 Ru are now 2.98 to 3.26 Å away), and lies 1.1 Å off the site.", "Not every starting structure settled in the search for a distortion that traps a hole at a charge of −1, so a lower state at a charge of 0 may have been missed.", "The levels on the other sites are only for information, and are from r²SCAN's energies in the first supercell, counted from HSE06's valence-band top. On Si3 it costs 0.23 eV more in mid-gap, and has (+1/−1) unsettled at 0.58 eV; (−1/−3) unsettled at 0.62 eV. On Si1 it costs 0.24 eV less in mid-gap, and has (+1/−1) unsettled at 0.21 eV; (−1/−3) at 1.09 eV. So a lower state on another site may have been missed.", "These further numbers aren't settled. States at a charge of 0 and −2 aren't counted, since a carrier might trap itself more deeply. If they are counted, then by r²SCAN's own states, at +1, 0, −1, −2 and −3, the metastable (0/−1) lies 0.36 eV above the valence-band top, and the metastable (−2/−3) lies 0.51 eV below the conduction-band bottom.", "The remaining notes are on the crystal's structure and ground state.", "Learned potentials relaxed some other structures of this formula and put them higher, and DFT didn't calculate them, so one may still be lower."]}, "run_times": {"this_property": ["Our DFT code, r²SCAN single point (40 atoms, 16 k-points): 28 s on 4 vCPUs (AMD EPYC).", "Our DFT code, HSE06 single point with band energies (40 atoms, 45 k-points, bands at 4 k-points): 5.8 min on 32 vCPUs (AMD EPYC).", "Our DFT code, r²SCAN single point with band energies (40 atoms, 32 k-points, bands at 4 k-points): 14 s on 16 vCPUs (AMD EPYC).", "Our DFT code, r²SCAN DFPT Γ-point phonons, permittivity and Born charges with their ground state (40 atoms, 90 k-points, further k-points of its own for the field's response): 9.1 min on 16 vCPUs (AMD EPYC).", "pydefect, finite-size charge corrections, 147 runs: 1 to 4 s each on 4 vCPUs, summing to 5.6 min.", "Its runs, timed or not, include those on the perfect crystal, and any on an element, but not those behind its hull of competing phases."]}}